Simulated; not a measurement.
{"formula": "Ba3CeRe2N8", "space_group": "P-3m1", "property": "band gap under pressure", "method": {"name": "r²SCAN, from cells of slightly less and more volume with the shape and atoms relaxed, at 0 K", "program": "dft", "known_error": "In our tests of r²SCAN on nine mostly stiff crystals without moments, the gap's dE/d ln V was on average 1.0 eV from the measured one and its dE/dP 7 meV per GPa, though a soft crystal's error per GPa can be many times that."}, "notes": ["The slopes leave out spin–orbit coupling, which can change them.", "The remaining notes are on the crystal's structure and ground state.", "The gap in r²SCAN is typically 20 to 30% too narrow, by our tests.", "With spin–orbit coupling a gap in r²SCAN is usually too narrow, so it needn't be nearer the real one than the gap without."], "values": {"gap_slope_with_pressure_meV_per_GPa": 32.9, "gap_slope_with_log_volume_eV": -2.81, "least_direct_gap_slope_with_log_volume_eV": -3.17, "hydrostatic_bulk_modulus_GPa": 85.5}, "structure": {"cell": {"a": 6.118, "c": 7.782}, "sites": [["Ba", "1a", 0, 0, 0], ["Ba", "2d", "1/3", "2/3", 0.3297], ["Ce", "1b", 0, 0, 0.5], ["Re", "2d", "1/3", "2/3", 0.7736], ["N", "2d", "1/3", "2/3", 0.9986], ["N", "6i", 0.172, 0.828, 0.6889]], "relaxed_in": "r²SCAN", "starting_structure": "a calculated one from the Alexandria database"}, "ground_state": {"method": "r²SCAN", "program": "dft", "energy_above_hull_meV_per_atom": 0, "band_gap_eV": 1.47, "band_gap_with_spin_orbit_eV": 1.36, "magnetic_order": "none"}, "notes_on_the_results": {"notes": ["With 2% less and more volume (steps of 0.02 in ln V), and the shape and atoms relaxed, the pressure changes by +1.77 and −1.65 GPa, which is a bulk modulus of 85.5 GPa. Each 1% of volume changes a by 0.35% and c by 0.29%.", "The r²SCAN gap changes by +56 meV when squeezed and by −56 meV when stretched, so dE/d ln V is −2.81 eV and dE/dP is 32.9 meV per GPa.", "The least direct gap changes by +64 meV when squeezed and by −63 meV when stretched, so its dE/d ln V is −3.17 eV and its dE/dP is 37.0 meV per GPa."]}, "run_times": {"this_property": ["r²SCAN relaxation in a fixed cell, 5 runs (14 atoms, 144 k-points): from 4 s to 10 s (both of those: 2 steps) on 16 vCPUs, summing to 38 s.", "r²SCAN single point with band energies, 3 runs (14 atoms, 36 k-points, bands at 35 k-points): 7 to 11 s each on 4 vCPUs, summing to 26 s.", "Together these used 12 vCPU-minutes."]}}